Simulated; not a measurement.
{"material": "amorphous Ge₄₈S₃₇Se₁₅", "family": "infrared chalcogenide glasses", "design": {"base": "Ge", "second": "S", "second_percent": 37, "third": "Se", "third_percent": 15, "fourth": null, "fourth_percent": 0}, "nominal_atomic_percent": {"Ge": 48.0, "S": 37.0, "Se": 15.0}, "method": "One cell of this glass, which learned potentials quenched from the melt and DFT then relaxed. One cell's values scatter about the glass's. The melts were cooled under a load, which was chosen to bring six trial glasses near their measured densities. So fast a quench leaves more disorder than a real glass has, and the composition may really crystallise or unmix. VASP then calculated the cells in r²SCAN+rVV10 at one k-point, without spin. A cell counts as relaxed if no force is over 0.15 eV/Å. A learned potential proposes how the ions follow a strain or a field, and directions in which it slides are pinned. That can leave one cell's modulus a fifth too high. The moduli are Voigt's averages, an upper bound. Neighbours are counted within 0.4 Å of the sum of their covalent radii but not across four-membered rings, and their means are over the atoms. The mean bond length averages each kind of bond's median. The formation energy is from the elements' crystals and molecules, whose runs had their own cutoff and k-meshes, with no correction. The electrons' responses are plain r²SCAN's. The spectrum is of independent electrons on a finer mesh, with the empty bands raised by HSE06's shift. Tauc's line is fitted where α is 100,000 to 400,000 per cm. The index is at 1550 nm, from that spectrum alone. The index leaves out the defects' absorption, below the Tauc gap or under 0.25 eV in r²SCAN. A nearly gapless cell's index can be a fifth from the others'.", "check_against_measurements": {"summary": "Against measurements on chalcogenide films and glasses, this method's mean error, and its root-mean-square error in a change, were: density 3% low and 4% (32 cases, and 1 with no value); Young's modulus 14% low and 20% (32 cases); index 7% high and 11% (18 cases); dielectric constant κ 4% high and 24% (8 cases, and 2 with no value); Tauc gap 22% low and 29% (27 cases). Over amorphous materials of all sorts, they were 1% high and 2% for 50 bond lengths, and 1% high and 13% for 53 coordination numbers. Between like materials the Tauc gap did no better than predicting no change. There were too few cases to judge dielectric constant κ. No formation energy or thermal conductivity was compared.", "properties": {"density": {"bar": "met", "least_change_taken_as_resolved": "10%"}, "Young's modulus": {"bar": "missed, with an error in a change of 20%, against a bar of 13% and 44% for predicting no change", "least_change_taken_as_resolved": "22%"}, "refractive index": {"bar": "missed, with an error in a change of 11%, against a bar of 3.5% and 22% for predicting no change", "least_change_taken_as_resolved": "13%"}, "mean bond length": {"bar": "missed, with an error in a change of 2.7% among films, against a bar of 2% and 22% for predicting no change", "least_change_taken_as_resolved": "4%"}, "mean coordination number": {"bar": "missed, with an error in a change of 13% (15% among films), against a bar of 10% and 69% for predicting no change", "least_change_taken_as_resolved": "17%"}}, "failed": {"Tauc gap, between like materials": "an error in a change of 29%, against a bar of 9% and 24% for predicting no change"}}, "atoms_in_the_cell": {"Ge": 48, "S": 37, "Se": 15}, "density_g_per_cm3": 3.826, "youngs_modulus_gpa": 26.378, "mean_coordination": 2.92, "mean_bond_length_angstrom": 2.384, "formation_energy_ev_per_atom": -0.156, "static_dielectric_constant": 15.417, "refractive_index": 2.931, "tauc_gap_ev": 1.149, "bulk_modulus_gpa": 19.279, "shear_modulus_gpa": 10.369, "electronic_dielectric_constant": 8.154, "hse06_gap_between_levels_at_gamma_ev": 1.397, "failures": [], "structure_from_the_learned_potential": {"cubic_cell_side_angstrom": 13.54, "positions_angstrom": {"Ge": [[5.71, 9.928, 9.726], [11.085, 7.405, 1.514], [4.615, 6.023, 10.608], [0.257, 12.724, 4.228], [6.094, 10.381, 4.719], [10.108, 2.664, 7.133], [12.868, 2.565, 5.243], [10.133, 11.932, 3.726], [12.368, 12.17, 9.786], [10.559, 5.394, 0.04], [7.349, 12.149, 12.15], [10.479, 3.306, 10.608], [1.578, 2.776, 6.481], [11.111, 4.749, 4.019], [5.55, 1.611, 11.894], [5.49, 4.785, 1.275], [2.943, 6.591, 6.851], [1.103, 0.26, 2.066], [0.51, 1.866, 9.966], [2.987, 9.903, 4.51], [3.476, 7.988, 13.264], [7.137, 2.097, 6.361], [2.679, 9.624, 8.736], [2.811, 4.076, 10.826], [3.93, 2.585, 9.052], [9.176, 9.476, 9.073], [0.475, 11.694, 11.541], [12.764, 9.068, 3.016], [9.376, 0.332, 2.086], [11.298, 6.693, 9.734], [7.327, 0.009, 5.107], [10.546, 10.661, 12.852], [13.011, 3.676, 1.596], [1.989, 9.672, 11.193], [1.673, 8.121, 3.445], [7.968, 10.001, 1.487], [10.116, 11.279, 10.476], [8.226, 3.934, 11.539], [12.78, 11.508, 0.087], [12.894, 1.63, 12.596], [6.788, 5.036, 4.55], [7.696, 7.385, 4.228], [3.566, 7.27, 2.063], [13.024, 7.476, 5.699], [4.888, 3.08, 6.794], [12.593, 9.249, 8.5], [8.113, 5.968, 8.251], [3.95, 13.018, 4.056]], "S": [[11.67, 5.17, 11.562], [5.414, 1.038, 9.771], [0.472, 10.226, 1.382], [3.584, 10.142, 12.724], [8.982, 12.095, 0.377], [1.548, 6.378, 4.919], [8.307, 1.629, 8.18], [9.491, 9.841, 3.214], [8.596, 12.988, 10.541], [5.286, 5.261, 6.389], [3.222, 5.117, 1.928], [7.546, 2.123, 12.677], [12.161, 0.738, 9.228], [12.939, 5.613, 2.632], [10.03, 4.53, 8.619], [12.474, 0.029, 1.059], [10.899, 3.272, 0.913], [4.107, 3.112, 12.592], [4.635, 7.939, 9.223], [8.56, 3.59, 5.44], [9.508, 8.763, 13.509], [0.495, 2.328, 3.134], [0.811, 3.206, 13.481], [4.125, 11.394, 9.385], [9.472, 6.377, 2.889], [2.148, 11.893, 5.407], [5.335, 6.894, 12.514], [4.385, 10.839, 2.971], [6.124, 3.47, 3.205], [4.505, 9.172, 5.946], [0.02, 11.188, 8.101], [12.278, 11.031, 4.433], [3.431, 2.483, 5.204], [0.276, 7.504, 7.944], [12.726, 0.339, 5.782], [11.574, 5.775, 5.984], [5.448, 12.483, 5.88]], "Se": [[9.264, 12.449, 5.911], [1.755, 4.685, 7.911], [7.05, 13.337, 2.783], [6.069, 7.383, 2.235], [10.598, 9.151, 7.217], [1.516, 0.305, 11.778], [2.138, 1.062, 8.195], [1.474, 7.472, 12.12], [6.594, 4.631, 9.803], [7.247, 10.219, 7.949], [6.941, 9.843, 11.799], [12.214, 8.928, 10.83], [8.221, 5.543, 13.26], [8.835, 7.395, 10.238], [5.368, 13.044, 13.02]]}}, "structure_relaxed_by_dft": {"cubic_cell_side_angstrom": 13.647, "positions_angstrom": {"Ge": [[5.751, 10.052, 9.858], [11.233, 7.386, 1.548], [4.548, 6.091, 10.69], [0.235, 12.815, 4.263], [6.173, 10.522, 4.755], [10.166, 2.755, 7.222], [12.997, 2.611, 5.213], [10.207, 12.021, 3.751], [12.476, 12.269, 9.898], [10.674, 5.401, 0.029], [7.444, 12.259, 12.249], [10.499, 3.372, 10.585], [1.598, 2.797, 6.478], [11.209, 4.807, 4.016], [5.587, 1.615, 11.923], [5.566, 4.788, 1.327], [2.907, 6.656, 6.957], [1.08, 0.222, 2.07], [0.572, 1.841, 10.01], [3.069, 9.943, 4.549], [3.505, 8.046, 13.414], [7.184, 2.152, 6.448], [2.738, 9.68, 8.793], [2.802, 4.022, 10.908], [3.951, 2.609, 9.082], [9.265, 9.591, 9.206], [0.469, 11.746, 11.645], [12.9, 9.127, 3.025], [9.436, 0.283, 2.077], [11.387, 6.731, 9.819], [7.355, 0.075, 5.148], [10.615, 10.731, 13.015], [13.124, 3.688, 1.575], [1.996, 9.695, 11.278], [1.74, 8.174, 3.48], [8.037, 9.961, 1.511], [10.252, 11.358, 10.626], [8.271, 3.997, 11.579], [12.868, 11.548, 0.099], [12.928, 1.608, 12.704], [6.851, 5.135, 4.65], [7.827, 7.479, 4.242], [3.633, 7.303, 2.109], [13.145, 7.561, 5.744], [4.917, 3.153, 6.834], [12.695, 9.326, 8.575], [8.106, 6.121, 8.367], [3.952, 13.092, 4.089]], "S": [[11.747, 5.173, 11.631], [5.434, 1.056, 9.791], [0.501, 10.329, 1.426], [3.606, 10.19, 12.818], [8.98, 12.086, 0.444], [1.58, 6.435, 4.989], [8.375, 1.646, 8.255], [9.565, 9.917, 3.269], [8.78, 13.124, 10.719], [5.3, 5.346, 6.466], [3.265, 5.154, 1.944], [7.587, 2.16, 12.7], [12.28, 0.739, 9.339], [13.085, 5.656, 2.591], [10.007, 4.672, 8.658], [12.552, 13.633, 1.058], [11.005, 3.27, 0.931], [4.063, 3.04, 12.638], [4.682, 8.078, 9.328], [8.626, 3.64, 5.52], [9.62, 8.808, 13.62], [0.493, 2.324, 3.108], [0.803, 3.171, 13.562], [4.141, 11.484, 9.469], [9.523, 6.406, 2.903], [2.158, 11.928, 5.43], [5.315, 6.907, 12.617], [4.438, 10.919, 3.002], [6.25, 3.552, 3.265], [4.604, 9.254, 5.992], [13.607, 11.299, 8.16], [12.331, 11.139, 4.443], [3.476, 2.537, 5.223], [0.261, 7.568, 8.012], [12.803, 0.402, 5.768], [11.691, 5.841, 5.993], [5.49, 12.618, 5.925]], "Se": [[9.318, 12.634, 5.926], [1.761, 4.697, 7.957], [7.079, 13.536, 2.809], [6.17, 7.315, 2.249], [10.669, 9.243, 7.312], [1.469, 0.298, 11.856], [2.174, 1.064, 8.207], [1.485, 7.506, 12.291], [6.605, 4.736, 9.902], [7.314, 10.325, 8.088], [7.037, 9.943, 11.902], [12.336, 8.967, 10.903], [8.352, 5.594, 13.324], [8.944, 7.494, 10.369], [5.439, 13.148, 13.057]]}}, "run_times": ["melt and quench on a learned NEP in LAMMPS, and an anneal on PET-MAD-S 1.6, 6 runs (100 atoms): 800 to 1,559 s each on 4 vCPUs (AMD EPYC, Intel Xeon).", "r²SCAN+rVV10 relaxation in VASP, 6 runs (100 atoms): 234 to 1,192 s each on 16 vCPUs (AMD EPYC, Intel Xeon).", "r²SCAN response to a field in VASP, 4 runs (100 atoms): 1,497 to 2,212 s each on 16 vCPUs (AMD EPYC, Intel Xeon).", "r²SCAN+rVV10 force constants in VASP, 4 runs (100 atoms): 414 to 851 s each on 16 vCPUs (AMD EPYC, Intel Xeon).", "r²SCAN+rVV10 elastic constants in VASP, 6 runs (100 atoms): 574 to 1,277 s each on 16 vCPUs (AMD EPYC, Intel Xeon).", "HSE06 levels in VASP, 4 runs (100 atoms): 125 to 356 s each on 16 vCPUs (AMD EPYC, Intel Xeon).", "r²SCAN optical spectrum in VASP, 4 runs (100 atoms): 404 to 460 s each on 16 vCPUs (AMD EPYC, Intel Xeon)."]}